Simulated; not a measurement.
{"formula": "BaCo(CO3)2", "space_group": "P-1", "property": "magnetic ordering temperature, exchange couplings and magnons", "method": {"name": "r²SCAN+U (U = 2.3 eV on Co) fit to collinear orders' energies, with a classical Monte Carlo", "program": "The DFT code and UppASD 6.0.2", "known_error": "On oxides and fluorides with a U it was mostly too low, and came within a quarter of the measured ordering temperature for 7 of 9 in our first test but only 1 of 11 in a second, where it gave 0.1 to 2 times the measured one, and it was far too high for a ferromagnetic iodide."}, "notes": ["The couplings are from the energies of collinear orders, with the relaxed crystal held. 17 runs were made, in cells of up to 40 atoms. The k-meshes have 18 to 40 points.", "The Curie–Weiss temperature is much rougher than an ordering temperature, and can have the wrong sign where couplings compete.", "A coupling's neighbours are the number of such pairs that an atom of its first site has, on average.", "With the same couplings, quantum spins S would have mean-field and Curie–Weiss temperatures (S + 1)/S times as large as these classical ones.", "With a U the couplings and magnons may still be too strong. Classical spins order too low, which can hide that in the temperature.", "The remaining notes are on the crystal's structure and ground state.", "The crystal's structure is within 0.1 Å of space group R-3.", "In our tests on oxides, the gap in r²SCAN with a U missed measured ones by 0.5 eV on average, and was about as often too wide as too narrow.", "r²SCAN+U can choose the wrong magnetic order, or give one to a crystal that really has none.", "With a U, an order of the d orbitals can distort a crystal far more than it really does."], "caution": "Some of these results are doubtful; see the notes after them.", "structure": {"cell": {"a": 5.021, "b": 5.024, "c": 6.364, "alpha": 66.96, "beta": 89.83, "gamma": 60.12}, "sites": [["Ba", "1a", 0, 0, 0], ["Co", "1f", 0.5, 0, 0.5], ["C", "2i", 0.2408, 0.5213, 0.716], ["O", "2i", 0.0455, 0.3902, 0.2757], ["O", "2i", 0.339, 0.711, 0.7229], ["O", "2i", 0.4382, 0.2267, 0.7239]], "relaxed_in": "r²SCAN+U (U = 2.3 eV on Co)", "starting_structure": "a calculated one from the Alexandria database"}, "values": {"neel_temperature_K": null, "mean_field_temperature_K": 21, "curie_weiss_temperature_K": -33, "model_keeps_the_order": true, "magnon_bandwidth_meV": 4.6, "fastest_magnon_speed_km_per_s": 3.1, "mean_spins_with_what_they_induce_μB": {"Co": 3.0}, "chief_couplings": [{"pair": "Co–Co", "distance_Å": 5.03, "neighbours": 2, "spins": "opposed", "J_meV": -2.16}, {"pair": "Co–Co", "distance_Å": 5.03, "neighbours": 4, "spins": "half opposed", "J_meV": -1.06}]}, "ground_state": {"method": "r²SCAN+U", "program": "dft", "energy_above_hull_meV_per_atom": 26, "magnetic_order": "antiferromagnetic"}, "notes_on_the_results": {"notes": ["They are fitted to E = −Σ J e·e over pairs of unit vectors, so a positive J favours parallel spins. There are 7 couplings, out to 8.1 Å, which take in those of longer bonds. Of the couplings, 4 are too small to tell from none, and taken as none. The fit misses the energies by 0.01 meV per spin, where those energies span 7.0 meV per spin.", "All of one atom's couplings add up to: Co +5.36 meV. In such a sum each counts as positive where it favours this order. In the model, parallel spins lie 7.0 meV per spin above this order, with the structure held.", "In the model this order is stable against every small turn, so no spiral, canting or other order lies lower.", "In a classical Monte Carlo (UppASD) it orders at 4.6 K, against 21 K in mean field. In two directions or three the order has next to no stiffness against a slow twist, since its couplings are weak there, or cancel. The Monte Carlo's figure then rests on what little holds the order together, and on the shape of the sample that was simulated, so it isn't given as a value. Whether and where the real crystal orders would also depend on quantum fluctuations and on the anisotropy, which is left out.", "The magnons are from linear spin-wave theory without anisotropy. The long waves' speed in the slowest direction couldn't be settled.", "The remaining notes are on the crystal's structure and ground state.", "The crystal's relaxation began in space group R-3 with 10 atoms in the primitive cell, and didn't keep that symmetry."]}, "run_times": {"this_property": ["r²SCAN+U single point, 17 runs (spin-polarised): from 11 s (20 atoms, 40 k-points) to 42 s (40 atoms, 24 k-points) on 16 vCPUs (AMD EPYC), summing to 6.5 min.", "UppASD, classical Heisenberg Monte Carlo temperature scan with the model's ground state and spin waves (2 spins and 6 couplings per cell, supercells of some thousands of spins): 39 s on 16 vCPUs (AMD EPYC).", "Together these used 1.9 vCPU-hours."]}}